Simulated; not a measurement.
{"formula": "DyPo", "space_group": "Fm-3m", "property": "relaxed structure and formation energy", "method": {"name": "r²SCAN+rVV10", "program": "our DFT code", "known_error": "On compounds with a large volume per atom in our tests, it missed measured formation enthalpies by 0.06 eV per atom and volumes by 1.7% on average."}, "notes": ["DFT took every step of the relaxation. No distortion of lower symmetry was looked for, except any that an order of spins or orbitals brings, so the crystal may be unstable against one.", "The values with spin–orbit coupling rest on a further run, with no atom moved. All the others leave it out. In our tests on six compounds, our DFT code and VASP differed by 0.01 eV per atom on average in the coupling's effect on the formation energy. The coupling's change in the states at the Fermi level is from a coarse mesh of k-points, which in our tests left it up to 0.06 per eV per atom off.", "The hull is built from a list of measured and predicted phases of these elements, in the same method. Most of those were relaxed by a learned potential and then loosely by DFT, which in a few left the potential's cell as it was.", "The density takes Po's mass number as 209.", "The states at the Fermi level are averaged over about 0.1 eV.", "A real form can lie above another if it is made at high pressure or temperature. DFT can also misrank two forms, as r²SCAN puts rutile above anatase, and hcp Co above bcc.", "Nearly all the compounds of Po from which the hull is built are copies of like elements' compounds, so a missing competing phase is likelier than usual.", "Dy is calculated as trivalent, with its 4f electrons held in the core, so their moment and levels are left out. Its PAW file is pslibrary's, regenerated with an added f projector that was set by agreement with VASP.", "Polonium has no stable isotope, so this crystal is radioactive.", "Its values with spin–orbit coupling are our DFT code's without it, plus the changes that VASP finds in r²SCAN, since our DFT code can't add it with our PAW files that hold 4f electrons in the core."], "structure": {"cell": {"a": 6.268}, "sites": [["Dy", "4a", 0, 0, 0], ["Po", "4b", 0.5, 0.5, 0.5]], "relaxed_in": "r²SCAN+rVV10", "before_relaxation": {"source": "a measured one from the Crystallography Open Database", "space_group": "Fm-3m", "cell": {"a": 6.214}, "sites": [["Dy", "4a", 0, 0, 0], ["Po", "4b", 0.5, 0.5, 0.5]]}}, "values": {"formation_energy_eV_per_atom": -1.117, "energy_above_hull_meV_per_atom": 74, "band_gap_eV": 0.0, "states_at_fermi_level_per_eV_per_atom": 0.63, "unenhanced_sommerfeld_coefficient_mJ_per_K2_per_mol_of_atoms": 1.49, "density_g_per_cm3": 10.02, "volume_Å3_per_atom": 30.79, "magnetic_order_without_4f_moments": "none", "formation_energy_with_spin_orbit_eV_per_atom": -0.998, "band_gap_with_spin_orbit_eV": 0.0, "states_at_fermi_level_with_spin_orbit_per_eV_per_atom": 0.64, "dimensions_of_bonding": 3, "is_polar": false, "nearest_neighbours_Å": {"Dy–Po": 3.13}, "neighbours": {"Dy": "6 Po at 3.13 Å [octahedron]", "Po": "6 Dy at 3.13 Å [octahedron]"}, "lowest_mixture_of_other_formulas": [{"formula": "Dy5Po6", "space_group": "C2/m", "share_of_atoms": 0.786, "formation_energy_eV_per_atom": -1.276, "structure_is_by_analogy": true}, {"formula": "Dy2Po", "space_group": "Pnma", "share_of_atoms": 0.214, "formation_energy_eV_per_atom": -0.802, "structure_is_by_analogy": true}], "energy_above_that_mixture_meV_per_atom": 58}, "measured": ["Measured at an unlisted temperature: a = 6.214 Å (Kershner et al., Journal of Inorganic and Nuclear Chemistry 28, 1581, 1966; COD 4031200). The relaxed volume is 2.6% larger.", "Measured: volume 29.99 Å³/atom (diffraction)."], "notes_on_the_results": {"notes": ["The formation energy is relative to hcp Dy (with weak ferromagnetic 5d moments in r²SCAN+rVV10; another order or stacking of that metal may lie slightly lower) and simple cubic Po.", "The crystal lies 74 meV per atom above another structure of this formula, one built by analogy with a form of YTe, in space group P-6m2. That structure has a formation energy of −1.190 eV per atom and 31.0 Å³ per atom, and is listed with 2 atoms in its primitive cell. On its own mesh of k-points, that structure's gap is zero in r²SCAN+rVV10 (a full calculation may find another magnetic order, and a gap that differs by about 1 eV).", "The relaxed crystal is itself among the listed phases, and the Materials Project or the COD lists a sample in its space group.", "Formation energies here have false steps from one lanthanide to the next. The energy above the hull mostly cancels these steps. These calculations overstate the lanthanides' contraction. In our r²SCAN tests against measured cells, insulators' volumes were typically 2% too large with Pr or Nd and 1 to 2% too small with Dy to Tm, against 0.5% too large with Y, La or Lu.", "No lower state came from starting with parallel or opposed spins.", "In r²SCAN+rVV10 the crystal came out without moments, but a metal with much Dy can have a lower state with weak 5d moments, as the element has. Its formation energy, and any height above the hull, would then be slightly too high."]}, "run_times": {"relaxation_and_ground_state": ["Our DFT code, r²SCAN+rVV10 single point, 7 runs: from 6 s (2 atoms, 6×6×6 k-mesh, spin-polarised) to 50 s (4 atoms, 512 k-points, spin-polarised, light settings) on 4 vCPUs (Intel Xeon), summing to 2.0 min.", "Our DFT code, r²SCAN+rVV10 relaxation, 2 runs (2 atoms): 38 s (15×15×15 k-mesh, 6 steps) and 53 s (12×12×12 k-mesh, 7 steps) on 4 vCPUs (Intel Xeon).", "Our DFT code, r²SCAN+rVV10 single point with band energies (2 atoms, 9×9×9 k-mesh, bands at 132 k-points): 15 s on 4 vCPUs (Intel Xeon)."]}}